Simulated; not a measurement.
{"formula": "FeP4", "space_group": "P2_1/c", "property": "phonon spectrum", "method": {"name": "harmonic phonons by finite displacements in r²SCAN", "program": "The DFT code for the forces and phonopy 4.13 for the interpolation, with our own scripts for the force constants and sums", "known_error": "In our tests of r²SCAN on insulators without moments, the highest optical frequency at Γ, without any longitudinal shift, was typically 1.3% from the measured one (91 crystals) and the entropy at 298 K 1.2% (62), with nine in ten within about 6 and 4%, but one soft polar mode was 30% too low."}, "notes": ["The force constants are from frozen waves at 8 distinct wavevectors, on a superlattice that is at least 9 Å across.", "The LO–TO splitting is from Born charges and ε∞ found by perturbation theory with r²SCAN.", "On a superlattice under 10 Å across the displacements may be off by 5% or more, since it has few of the long waves on which they rest.", "The sums over the modes are given whether or not the crystal survives to each temperature, and leave out anharmonicity and thermal expansion.", "An instability between the calculated wavevectors could be missed, as could a weak one to a uniform strain.", "The Debye temperature is that of a Debye spectrum with the same mean frequency, and can lie far from the usual one, which rests on the sound waves.", "The dispersion's lines are in the reciprocal axes of the conventional cell, and run from Γ up to the wave that doubles the primitive cell. A point with * is interpolated, which is least sure for the lowest branches, and can make a real mode imaginary. At ζ = 0 the longitudinal modes have their shift for that direction. On a superlattice under 10 Å across, a low mode with * can be off by half or more, as one was in our test of HfVGe.", "Wavevectors q are in the reciprocal axes of the conventional cell.", "The remaining notes are on the crystal's structure and ground state.", "A real form can lie above another if it is made at high pressure or temperature. DFT can also misrank two forms, as r²SCAN puts rutile above anatase, and hcp Co above bcc.", "r²SCAN puts the magnetic metals Cr, Fe and Co too low in energy beside many of their compounds, so one that has been made can seem unstable, most of all where that element is among its competing phases.", "The gap in r²SCAN is typically 20 to 30% too narrow, by our tests."], "caution": "The crystal's structure or ground state is in some doubt; see the notes after the results.", "values": {"has_imaginary_modes": false, "highest_frequency_cm-1": 529, "optical_frequencies_at_gamma_cm-1": [128, 131, 139, 141, 185, 193, 202, 214, 217, 221, 224, 227, 230, 236, 240, 242, 243, 244, 251, 252, 254, 257, 267, 280, 281, 282, 286, 297, 297, 299, 300, 308, 310, 316, 317, 321, 324, 326, 326, 331, 339, 339, 345, 349, 350, 351, 356, 360, 363, 364, 370, 378, 378, 379, 382, 389, 394, 399, 410, 413, 413, 417, 424, 432, 437, 438, 443, 447, 447, 450, 451, 453, 467, 468, 470, 471, 473, 475, 486, 490, 490, 509, 512, 513, 515, 521, 521], "frequencies_at_zone_boundary_cm-1": {"q = (0, 1/2, 0)": [67, 67, 75, 75, 100, 100, 183, 183, 186, 186, 214, 214, 229, 229, 234, 234, 236, 236, 244, 244, 248, 248, 262, 262, 269, 269, 277, 277, 285, 285, 290, 290, 291, 291, 310, 310, 317, 317, 322, 322, 326, 326, 336, 336, 345, 345, 349, 349, 358, 358, 361, 361, 369, 369, 377, 377, 383, 383, 397, 397, 405, 405, 415, 415, 420, 420, 435, 435, 440, 440, 451, 451, 451, 451, 455, 455, 467, 467, 474, 474, 483, 483, 490, 490, 511, 511, 514, 514, 520, 520], "q = (0, 1/2, 1/2)": [131, 131, 134, 134, 145, 145, 155, 155, 190, 190, 191, 191, 208, 208, 213, 213, 218, 218, 233, 233, 258, 258, 263, 263, 277, 277, 281, 281, 286, 286, 299, 299, 300, 300, 309, 309, 310, 310, 320, 320, 326, 326, 332, 332, 342, 342, 352, 352, 352, 352, 363, 363, 364, 364, 379, 379, 387, 387, 394, 394, 408, 408, 409, 409, 426, 426, 431, 431, 443, 443, 444, 444, 451, 451, 452, 452, 460, 460, 479, 479, 485, 485, 496, 496, 506, 506, 521, 521, 522, 522], "q = (0, 0, 1/2)": [132, 132, 136, 136, 148, 148, 163, 163, 176, 176, 182, 182, 196, 196, 226, 226, 230, 230, 244, 244, 253, 253, 258, 258, 272, 272, 282, 282, 291, 291, 294, 294, 300, 300, 307, 307, 313, 313, 320, 320, 327, 327, 331, 331, 344, 344, 348, 348, 355, 355, 361, 361, 368, 368, 378, 378, 390, 390, 394, 394, 406, 406, 410, 410, 427, 427, 433, 433, 440, 440, 444, 444, 448, 448, 458, 458, 461, 461, 473, 473, 487, 487, 497, 497, 506, 506, 520, 520, 522, 522], "q = (1/2, 1/2, 1/2)": [158, 158, 171, 171, 183, 183, 191, 191, 198, 198, 201, 201, 206, 206, 215, 215, 228, 228, 230, 230, 241, 241, 246, 246, 256, 256, 269, 269, 271, 271, 285, 285, 288, 288, 307, 307, 310, 310, 322, 322, 322, 322, 331, 331, 337, 337, 352, 352, 355, 355, 360, 360, 366, 366, 370, 370, 403, 403, 405, 405, 420, 420, 423, 423, 423, 423, 437, 437, 445, 445, 454, 454, 454, 454, 461, 461, 466, 466, 472, 472, 480, 480, 489, 489, 508, 508, 518, 518, 529, 529], "q = (1/2, 0, 1/2)": [166, 166, 171, 171, 178, 178, 189, 189, 195, 195, 200, 200, 209, 209, 214, 214, 226, 226, 233, 233, 243, 243, 252, 252, 253, 253, 261, 261, 275, 275, 283, 283, 294, 294, 301, 301, 308, 308, 320, 320, 329, 329, 331, 331, 337, 337, 349, 349, 356, 356, 359, 359, 363, 363, 374, 374, 403, 403, 406, 406, 420, 420, 422, 422, 424, 424, 437, 437, 443, 443, 453, 453, 457, 457, 463, 463, 465, 465, 472, 472, 479, 479, 489, 489, 508, 508, 518, 518, 528, 528], "q = (1/2, 1/2, 0)": [170, 170, 178, 178, 183, 183, 188, 188, 195, 195, 210, 210, 211, 211, 217, 217, 223, 223, 229, 229, 248, 248, 254, 254, 259, 259, 266, 266, 276, 276, 282, 282, 290, 290, 300, 300, 305, 305, 308, 308, 313, 313, 333, 333, 337, 337, 342, 342, 348, 348, 361, 361, 363, 363, 382, 382, 396, 396, 408, 408, 417, 417, 423, 423, 430, 430, 435, 435, 438, 438, 448, 448, 462, 462, 465, 465, 467, 467, 479, 479, 482, 482, 494, 494, 509, 509, 512, 512, 525, 525], "q = (1/2, 0, 0)": [171, 171, 176, 177, 178, 184, 186, 187, 198, 202, 206, 213, 213, 214, 216, 216, 220, 221, 223, 235, 247, 249, 255, 255, 256, 257, 269, 270, 272, 275, 277, 290, 290, 295, 297, 298, 303, 303, 307, 308, 311, 320, 331, 332, 332, 337, 341, 346, 348, 349, 360, 361, 363, 368, 381, 382, 390, 400, 408, 412, 414, 419, 421, 426, 427, 430, 434, 435, 439, 441, 444, 449, 458, 462, 463, 465, 469, 473, 476, 479, 481, 483, 492, 496, 507, 510, 511, 512, 524, 525]}, "dispersion_cm-1": {"(ζ, 0, 0)": {"ζ = 0": [0, 0, 0, 128, 131, 139, 141, 185, 193, 202, 214, 217, 221, 224, 227, 230, 236, 240, 242, 243, 244, 251, 252, 254, 257, 268, 280, 281, 282, 286, 297, 298, 299, 300, 308, 310, 316, 317, 321, 324, 326, 326, 331, 339, 345, 348, 349, 350, 351, 356, 360, 363, 370, 377, 378, 378, 382, 387, 389, 399, 401, 410, 413, 413, 417, 424, 432, 437, 438, 443, 447, 447, 450, 453, 454, 467, 468, 470, 471, 473, 475, 486, 490, 491, 509, 512, 513, 515, 521, 521], "ζ = 1/4*": [100, 100, 140, 143, 146, 160, 160, 199, 204, 209, 212, 213, 219, 219, 226, 227, 230, 236, 237, 238, 247, 248, 249, 257, 261, 261, 267, 268, 272, 276, 282, 285, 296, 296, 298, 307, 309, 311, 314, 320, 323, 325, 334, 342, 343, 345, 350, 350, 354, 355, 358, 363, 364, 366, 370, 382, 394, 395, 396, 402, 408, 410, 416, 420, 424, 424, 436, 436, 441, 444, 445, 449, 450, 459, 459, 466, 470, 471, 475, 476, 479, 482, 493, 493, 509, 509, 512, 514, 522, 524], "ζ = 1/2": [171, 171, 176, 177, 178, 184, 186, 187, 198, 202, 206, 213, 213, 214, 216, 216, 220, 221, 223, 235, 247, 249, 255, 255, 256, 257, 269, 270, 272, 275, 277, 290, 290, 295, 297, 298, 303, 303, 307, 308, 311, 320, 331, 332, 332, 337, 341, 346, 348, 349, 360, 361, 363, 368, 381, 382, 390, 400, 408, 412, 414, 419, 421, 426, 427, 430, 434, 435, 439, 441, 444, 449, 458, 462, 463, 465, 469, 473, 476, 479, 481, 483, 492, 496, 507, 510, 511, 512, 524, 525]}, "(0, ζ, 0)": {"ζ = 0": [0, 0, 0, 128, 131, 139, 141, 185, 193, 202, 214, 217, 223, 224, 227, 232, 236, 240, 242, 243, 244, 251, 252, 254, 257, 267, 280, 281, 282, 286, 297, 297, 299, 300, 308, 310, 316, 320, 321, 324, 326, 326, 331, 339, 339, 345, 349, 350, 356, 357, 363, 364, 367, 370, 378, 379, 380, 382, 394, 399, 399, 409, 413, 415, 417, 424, 432, 437, 438, 443, 447, 448, 450, 451, 453, 468, 468, 470, 471, 473, 475, 486, 490, 491, 509, 512, 513, 515, 521, 521], "ζ = 1/4*": [34, 38, 50, 100, 109, 147, 158, 166, 198, 205, 215, 215, 225, 226, 230, 233, 238, 239, 243, 244, 246, 247, 248, 262, 263, 268, 277, 282, 284, 286, 293, 294, 295, 296, 308, 310, 316, 318, 321, 323, 325, 326, 335, 338, 341, 346, 348, 351, 355, 359, 362, 362, 368, 370, 377, 379, 381, 383, 395, 398, 401, 408, 414, 416, 417, 423, 433, 436, 438, 442, 448, 449, 451, 452, 452, 462, 468, 468, 472, 474, 479, 485, 490, 490, 510, 512, 513, 515, 521, 521], "ζ = 1/2": [67, 67, 75, 75, 100, 100, 183, 183, 186, 186, 214, 214, 229, 229, 234, 234, 236, 236, 244, 244, 248, 248, 262, 262, 269, 269, 277, 277, 285, 285, 290, 290, 291, 291, 310, 310, 317, 317, 322, 322, 326, 326, 336, 336, 345, 345, 349, 349, 358, 358, 361, 361, 369, 369, 377, 377, 383, 383, 397, 397, 405, 405, 415, 415, 420, 420, 435, 435, 440, 440, 451, 451, 451, 451, 455, 455, 467, 467, 474, 474, 483, 483, 490, 490, 511, 511, 514, 514, 520, 520]}, "(0, 0, ζ)": {"ζ = 0": [0, 0, 0, 128, 131, 139, 141, 185, 193, 202, 214, 217, 221, 224, 227, 230, 236, 242, 243, 244, 244, 251, 252, 254, 257, 267, 280, 281, 282, 286, 297, 297, 299, 300, 308, 310, 316, 317, 321, 324, 326, 327, 331, 339, 340, 345, 349, 350, 351, 356, 360, 363, 370, 374, 378, 378, 382, 387, 389, 394, 399, 413, 413, 414, 417, 424, 432, 438, 438, 443, 447, 447, 450, 452, 453, 467, 468, 470, 471, 473, 475, 486, 490, 490, 509, 512, 513, 515, 521, 521], "ζ = 1/4*": [70, 72, 96, 135, 137, 147, 150, 183, 186, 191, 194, 211, 212, 214, 218, 227, 232, 233, 238, 242, 250, 255, 259, 261, 269, 275, 280, 283, 283, 288, 290, 297, 297, 299, 306, 306, 314, 318, 319, 322, 325, 328, 331, 338, 342, 342, 348, 350, 352, 357, 362, 363, 366, 374, 378, 380, 385, 386, 392, 397, 404, 404, 411, 417, 425, 427, 428, 432, 441, 443, 447, 448, 450, 451, 454, 455, 464, 465, 471, 481, 481, 485, 493, 493, 507, 510, 516, 519, 521, 522], "ζ = 1/2": [132, 132, 136, 136, 148, 148, 163, 163, 176, 176, 182, 182, 196, 196, 226, 226, 230, 230, 244, 244, 253, 253, 258, 258, 272, 272, 282, 282, 291, 291, 294, 294, 300, 300, 307, 307, 313, 313, 320, 320, 327, 327, 331, 331, 344, 344, 348, 348, 355, 355, 361, 361, 368, 368, 378, 378, 390, 390, 394, 394, 406, 406, 410, 410, 427, 427, 433, 433, 440, 440, 444, 444, 448, 448, 458, 458, 461, 461, 473, 473, 487, 487, 497, 497, 506, 506, 520, 520, 522, 522]}}, "density_of_states": {"bin_width_cm-1": 40, "percent_of_modes": [0, 0, 1, 3, 7, 10, 11, 12, 13, 8, 11, 13, 9, 2]}, "mean_frequency_cm-1": 340, "mean_frequency_by_element_cm-1": {"Fe": 294, "P": 351}, "debye_temperature_of_the_mean_frequency_K": 652, "widest_gap_cm-1": 8, "branch_groups": [{"branches": 84, "range_cm-1": [0, 497], "kinetic_energy_percent": {"P": 79, "Fe": 21}}, {"branches": 6, "range_cm-1": [505, 529], "kinetic_energy_percent": {"P": 97}}], "zero_point_energy_meV_per_atom": 63.2, "vibrational_free_energy_meV_per_atom": {"50 K": 63, "100 K": 63, "200 K": 56, "298 K": 43, "600 K": -37, "1000 K": -198}, "vibrational_entropy_J_per_K_mol_atoms": {"50 K": 0.3, "100 K": 2.4, "200 K": 9.9, "298 K": 17.0, "600 K": 32.4, "1000 K": 44.6}, "isochoric_heat_capacity_J_per_K_mol_atoms": {"50 K": 1.0, "100 K": 6.1, "200 K": 15.5, "298 K": 19.8, "600 K": 23.5, "1000 K": 24.4}, "isochoric_specific_heat_at_298_K_J_per_g_K": 0.551, "mean_on_site_force_constant_N_per_m": {"Fe": 310, "P": 247}, "rms_displacement_along_one_axis_at_298_K_Å": {"Fe": 0.051, "P": 0.059}, "rms_displacement_along_one_axis_at_0_K_Å": {"Fe": 0.034, "P": 0.042}, "rms_displacement_by_axis_at_298_K_Å": {"Fe": {"a": 0.05, "b": 0.051, "c": 0.052}, "P": {"a": 0.059, "b": 0.059, "c": 0.06}}}, "structure": {"cell": {"a": 4.615, "b": 13.641, "c": 6.997, "beta": 101.57}, "sites": [["Fe", "2a", 0, 0, 0], ["Fe", "4e", 0.1426, 0.1695, 0.3812], ["P", "4e", 0.0725, 0.7249, 0.8644], ["P", "4e", 0.1961, 0.5535, 0.2506], ["P", "4e", 0.2636, 0.6129, 0.6953], ["P", "4e", 0.3455, 0.1072, 0.1465], ["P", "4e", 0.3686, 0.056, 0.5706], ["P", "4e", 0.4927, 0.2195, 0.9686]], "relaxed_in": "r²SCAN", "starting_structure": "a calculated one from the Materials Project"}, "ground_state": {"method": "r²SCAN", "program": "dft", "energy_above_hull_meV_per_atom": 6, "magnetic_order": "none"}, "notes_on_the_results": {"notes": ["The optical frequencies at Γ are without the shift of the longitudinal modes, which takes none above the highest.", "The zone's boundary is listed only where a wave doubles the cell. The softest mode there has 70% of its kinetic energy on P and 30% on Fe.", "The remaining notes are on the crystal's structure and ground state.", "The crystal lies 6 meV per atom above another structure of this formula, a measured one (COD 1539808) in space group C2/c."]}, "run_times": {"this_property": ["r²SCAN single point, 215 runs: from 14 s (30 atoms, 64 k-points) to 99 s (60 atoms, 32 k-points) on 16 vCPUs, summing to 2.1 h.", "r²SCAN DFPT permittivity and Born charges with their ground state (30 atoms, 56 k-points, further k-points of its own for the field's response): 98 s on 16 vCPUs (AMD EPYC).", "phonopy, phonon spectrum and thermal properties from given force constants (30 atoms): 8 s on 4 vCPUs (AMD EPYC).", "phonopy, phonon density of states from given force constants (30 atoms): 4 s on 4 vCPUs (AMD EPYC).", "phonopy, phonon dispersion from given force constants (30 atoms): 2 s on 4 vCPUs (AMD EPYC).", "Together these used 33 vCPU-hours."]}}